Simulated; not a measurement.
{"formula": "CaIn2F8", "space_group": "C2/m", "property": "orbital make-up of the electronic states", "method": {"name": "r²SCAN, with Löwdin's projections of the states", "program": "our DFT code", "known_error": "In our tests on 61 crystals, our DFT code and VASP agreed within 0.05 eV on a centre and 1 point on a share nine times in ten, but another choice of orbitals often changes a share by 10 to 60% of itself, and typically moves a centre by 0.1 eV, or by 0.3 for an early metal's d and 0.7 for a metal's p."}, "notes": ["Our DFT code projects the states on free atoms' orbitals, made orthogonal by Löwdin's method, and our own script averages over energy, so counts and shares are approximate.", "A shell's centre is the mean energy of the middle 80% of its filled states, over all its element's atoms, and its marks are the means around their 10% and 90% points. Its count includes its share of the bonds, so a formally empty shell has one too.", "What a shell has below the lowest energy that is counted, as in the 2s bands of N, O and F, is left out, so its count can be short.", "Energies are from the valence-band top, and states are counted down to −12 eV, or −17 for In 5s. A shell may have gaps between its marks, so its centre is a mean and needn't be a level. Weight in a distant band can pull a mark far out, and the centre too.", "The shares of the highest filled and the lowest empty state are means over any states that are degenerate with them. Those within 0.3 eV can differ, since a flatter band nearby can outweigh that state.", "The rest of the states lies in shells that aren't named, such as most elements' outer s, or in no orbital, as between the atoms. Most metals' empty p shells aren't projected on, so their neighbours' counts and shares take in part of that weight.", "The empty d shell of Ca is projected on for the shares, and not for the counts.", "The d shell of Ca is wide enough to take in part of the neighbours' states, so its weight in the filled states can be too high.", "These states are calculated without spin–orbit coupling, which would split In 5p.", "The remaining notes are on the crystal's structure and ground state.", "The gap of a halide in r²SCAN is typically 25 to 35% too narrow, by our tests."], "values": {"filled_shells": {"In 5s": {"electrons_per_atom": 0.4, "centre_eV": -4.41, "lower_mark_eV": -5.1, "upper_mark_eV": -3.2}, "In 5p": {"electrons_per_atom": 0.5, "centre_eV": -2.85, "lower_mark_eV": -3.6, "upper_mark_eV": -1.7}, "F 2p": {"electrons_per_atom": 5.7, "centre_eV": -1.63, "lower_mark_eV": -3.6, "upper_mark_eV": -0.3}}, "shares_within_0.3_eV_of_the_valence_band_top_percent": {"F 2p": 99, "the rest": 1}, "shares_within_0.3_eV_of_the_conduction_band_bottom_percent": {"In 5s": 53, "F 2p": 11, "In 5p": 1, "the rest": 34}, "shares_of_the_highest_filled_state_percent": {"F 2p": 100}, "shares_of_the_lowest_empty_state_percent": {"In 5s": 53, "F 2p": 9, "the rest": 38}}, "structure": {"cell": {"a": 6.583, "b": 9.733, "c": 4.075, "beta": 102.3}, "sites": [["Ca", "2a", 0, 0, 0], ["In", "4h", 0, 0.3213, 0.5], ["F", "4g", 0, 0.2434, 0], ["F", "4i", 0.3771, 0, 0.202], ["F", "8j", 0.1911, 0.1337, 0.5791]], "relaxed_in": "r²SCAN", "starting_structure": "a calculated one from the Alexandria database"}, "ground_state": {"method": "r²SCAN", "program": "our DFT code", "energy_above_hull_meV_per_atom": 31, "magnetic_order": "none"}, "run_times": {"this_property": ["Our DFT code, r²SCAN single point with density of states, 2 runs (11 atoms, 175 k-points, 1,694-point k-mesh for the density of states): 25 to 40 s each on 16 vCPUs (Intel Xeon).", "Of these, the runs added for the analysis of the shells (methods run: r²SCAN) used 6.7 vCPU-minutes.", "Of these, the runs added for the analysis of the band edges (methods run: r²SCAN) used 11 vCPU-minutes.", "A calculation may also rest on runs that weren't added for it."]}}